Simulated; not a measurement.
{"formula": "Ti5Rh4In", "space_group": "P4/mmm", "property": "plasma frequency and Fermi velocity", "method": {"name": "r²SCAN", "program": "The DFT code and BoltzTraP2 26.3.1", "known_error": "In our tests on 28 metals, its plasma frequencies missed the measured ones by 13% in the median and were mostly too high, most of all in the magnets Fe and FeSn, at 1.7 and 2.6 times the measured."}, "notes": ["BoltzTraP2 interpolated the bands from 16820 irreducible k-points. The sums over the Fermi surface are at 300 K, without spin–orbit coupling. The plasma frequency is Drude's, unscreened. All electrons are taken to have one mean free path λ, which isn't calculated. Correlations that make electrons heavier are left out.", "These are the figures of the magnetic order that is given, and can change much with that order.", "The remaining notes are on the crystal's structure and ground state.", "r²SCAN can give a metal moments that are too large, or that the real one lacks, and can choose the wrong order."], "caution": "The crystal's structure or ground state is in some doubt; see the notes after the results.", "structure": {"cell": {"a": 2.949, "c": 18.061}, "sites": [["Ti", "1a", 0, 0, 0], ["Ti", "2g", 0, 0, 0.1883], ["Ti", "2g", 0, 0, 0.3757], ["Rh", "2h", 0.5, 0.5, 0.1], ["Rh", "2h", 0.5, 0.5, 0.2767], ["In", "1d", 0.5, 0.5, 0.5]], "relaxed_in": "r²SCAN", "starting_structure": "a calculated one from the Alexandria database"}, "values": {"plasma_frequency_eV": 3.23, "rms_fermi_velocity_1e5_m_per_s": 2.72, "resistivity_times_mean_free_path_1e-16_ohm_m2": 14.9, "lowest_plasma_frequency_eV": 1.62, "highest_plasma_frequency_eV": 3.78, "resistivity_times_mean_free_path_along_best_axis_1e-16_ohm_m2": 11.2, "resistivity_times_mean_free_path_along_worst_axis_1e-16_ohm_m2": 43.4}, "ground_state": {"method": "r²SCAN", "program": "dft", "energy_above_hull_meV_per_atom": 28, "magnetic_order": "antiferromagnetic", "kind_of_order_is_decided_in_this_method": false}, "notes_on_the_results": {"notes": ["The plasma frequency is 3.78 eV in the ab plane and 1.62 along c, with a root mean square of 3.23. On their own k-mesh, these sums have 0.85 states per eV and atom at the Fermi level.", "The resistivity times λ is 11.2 × 10⁻¹⁶ Ω m² in the ab plane and 43.4 along c, with a harmonic mean of 14.9.", "The remaining notes are on the crystal's structure and ground state.", "The magnetic order is undecided, since the lowest states are too close to rank with confidence."]}, "run_times": {"this_property": ["r²SCAN single point with band energies, 115 runs (20 atoms, 288 k-points, spin-polarised): from 37 s (bands at 42 k-points) to 2.7 min (bands at 160 k-points) on 16 vCPUs (AMD EPYC), summing to 2.9 h.", "BoltzTraP2, band interpolation and Boltzmann transport, 6 runs (20 atoms, 42 bands): from 5 s (42 irreducible k-points) to 95 s (3,072 irreducible k-points) on 4 vCPUs (AMD EPYC), summing to 2.6 min.", "BoltzTraP2, band interpolation and Boltzmann transport, 2 runs (20 atoms, 42 bands): 9.2 min (8,280 irreducible k-points) and 26 min (16,820 irreducible k-points) on 32 vCPUs (AMD EPYC).", "Together these used 65 vCPU-hours."]}}